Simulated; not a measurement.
{"formula": "Ba7CuFe6F34", "space_group": "C2/m", "property": "band gap and magnetic moments under pressure", "method": {"name": "r²SCAN+U (U = 2.5 eV on Fe), from cells of slightly less and more volume with the shape and atoms relaxed, at 0 K", "program": "dft", "known_error": "In our tests of r²SCAN on nine mostly stiff crystals without moments, the gap's dE/d ln V was on average 1.0 eV from the measured one and its dE/dP 7 meV per GPa, though a soft crystal's error per GPa can be many times that, and those tests say nothing of a magnet's slopes."}, "notes": ["The remaining notes are on the crystal's structure and ground state.", "r²SCAN+U can choose the wrong magnetic order, or give one to a crystal that really has none."], "caution": "Some of these results are doubtful; see the notes after them.", "values": {"gap_slope_with_pressure_meV_per_GPa": -8.6, "gap_slope_with_log_volume_eV": 0.49, "least_direct_gap_slope_with_log_volume_eV": 0.49, "log_moment_slope_with_log_volume": 0.0, "hydrostatic_bulk_modulus_GPa": 57.1}, "structure": {"cell": {"a": 17.004, "b": 11.378, "c": 7.681, "beta": 101.55}, "sites": [["Ba", "2a", 0, 0, 0], ["Ba", "4i", 0.2642, 0, 0.1308], ["Ba", "8j", 0.1405, 0.299, 0.3004], ["Cu", "2d", 0, 0.5, 0.5], ["Fe", "4i", 0.1743, 0, 0.5417], ["Fe", "8j", 0.1097, 0.2438, 0.8007], ["F", "4i", 0.1131, 0, 0.3033], ["F", "4i", 0.2541, 0, 0.7612], ["F", "4i", 0.441, 0, 0.6781], ["F", "8j", -0.0002, 0.2051, 0.2012], ["F", "8j", 0.0848, 0.3631, 0.6136], ["F", "8j", 0.1086, 0.1237, 0.612], ["F", "8j", 0.1196, 0.3688, 0.9706], ["F", "8j", 0.134, 0.1305, 0.9962], ["F", "8j", 0.222, 0.2603, 0.8045], ["F", "8j", 0.2392, 0.1182, 0.4547]], "relaxed_in": "r²SCAN+U (U = 2.5 eV on Fe)", "starting_structure": "a measured one from the Crystallography Open Database"}, "ground_state": {"method": "r²SCAN+U", "program": "dft", "energy_above_hull_meV_per_atom": 0, "band_gap_eV": 1.64, "magnetic_order": "ferrimagnetic", "kind_of_order_is_decided_in_this_method": false}, "notes_on_the_results": {"notes": ["With 2% less and more volume (steps of 0.02 in ln V), and the shape and atoms relaxed, in the same magnetic order, the pressure changes by +1.20 and −1.09 GPa, which is a bulk modulus of 57.1 GPa. Each 1% of volume changes a by 0.26%, b by 0.35% and c by 0.38%, and the angles too.", "The r²SCAN+U gap changes by −9 meV when squeezed and by +11 meV when stretched, so dE/d ln V is 0.49 eV and dE/dP is −8.6 meV per GPa.", "The gap stays direct, so the least direct gap has nearly the same slope.", "The integral of the spin density's size, which is 0.64 μB per atom, changes by −0.01% when squeezed and by +0.01% when stretched, so d ln m/d ln V is 0.00. The net moment doesn't change.", "Its elastic constants didn't settle whether the structure is mechanically stable, and these results are for it with its symmetry kept.", "A slope of under 1 eV in the volume is within the method's error, so even its sign is unsure.", "The remaining notes are on the crystal's structure and ground state.", "The magnetic order is undecided, since the lowest states are too close to rank with confidence.", "The crystal has moments on Cu, which has no U, and in our tests on such compounds the gap in r²SCAN+U was typically a third of HSE06's."]}, "run_times": {"this_property": ["r²SCAN+U relaxation in a fixed cell, 7 runs (48 atoms, 60 k-points, spin-polarised): from 69 s (2 steps) to 2.9 min (6 steps) on 16 vCPUs (AMD EPYC), summing to 16 min.", "r²SCAN+U single point with band energies, 3 runs (48 atoms, 60 k-points, bands at 38 k-points, spin-polarised): 81 s to 1.9 min each on 16 vCPUs (AMD EPYC), summing to 5.0 min.", "Together these used 5.6 vCPU-hours."]}}